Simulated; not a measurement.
{"step": "Si3H8* → SiH3SiH2SiH2* + H*", "covered_by": "I*, 7 in the cell, or 5.6 a nm²", "face": "tetragonal MoSi₂(112)", "about": "Part of a network of reactions for the thermal atomic layer deposition of MoSi2 on itself. The slab was cut from the crystal at rev-vdW-DF2's lattice (a = 3.215, c = 7.867 Å), and is 8.3 Å thick, with its lowest 57% of atoms held and Si outermost. In rev-vdW-DF2 it had the lowest surface energy of 19 endings of 9 low-index faces that aren't polar, each in its smallest cell, at chemical potentials midway between those of the film's equilibria with its two neighbouring solids. In rev-vdW-DF2's tests of this slab with Cl, CO and an adatom, a finer k-mesh than the energies' moved an energy of adsorption by up to 0.02 eV (1.8%), a wider cell (where the site was the same) by 0.03 eV (2.3%), and more held layers by 0.09 eV (7.4%), where the percentages are of those energies' mean size. Its outer atoms shift off their symmetric places, in patterns that lie within 0.02 eV a cell of one another. The film is taken to be this form of the crystal, though it may grow in another, or be amorphous.", "method": "Plane-wave PAW DFT in our DFT code. rev-vdW-DF2 made the structures and vibrations, from starts that learned potentials proposed, and r²SCAN+rVV10, optB88-vdW and RPBE are single points on those structures. optB88-vdW is close kin to rev-vdW-DF2, so their agreement shows little. RPBE has no dispersion, so it binds large fragments too weakly, to the slab and to each other. A star marks what is adsorbed. Energies are electronic, with no zero-point energy unless they say so. PET-MAD ran with D3 dispersion. The slab is Mo24Si60, with its lowest 48 atoms held, in a cell of 1.24 nm² by 30 Å, with a dipole correction. Its k-mesh is 2×2 shifted for structures and 3×3 for energies, which are extrapolated from a Gaussian smearing of 0.2 eV. Each energy had a search for lower electronic states. rev-vdW-DF2's also tested for a magnet, and the other methods have spin only where it found one. In a bond or a structure the slab's atoms are marked (s) and the layer's (l), and z is from the slab's highest atom under the layer alone. Atoms count as bonded within 1.22 times the sum of their covalent radii plus 0.1 Å, and hollows of different stacking aren't told apart. Wavenumbers are with the slab held still, so by the reduced mass the stretch of a bond to one of its atoms is too low, by up to about half where that atom is much the lighter. The layer is held still too, so the stretch of a heavy atom's bond to one of its light atoms can be several times too low. The layer's copies are spectators, and whatever the equation names is added to them. Every structure has that same count, which stay whole on the slab but are arranged anew, and its energy is taken against the layer alone, as its own search arranged it, which needn't be the lowest way. What is added can squeeze the spectators into the rest of a small cell, which can cost more than on a wide face at this coverage. Only a metal atom that is added, bare or in a complex, may bond to spectators, and not if one of its ligands is their like. Any other bond to one counts as another species, and so as another step. Whether such a layer would form, or last at a process's temperature, isn't tested here. Each reactant and product is at its lowest found, in a cell of its own with the whole layer. But Si3H8* was sought by landing the free molecule, so a lower form may lie behind a barrier. A path may pass through such a form, and the values still count from the given one.", "the_layer_alone_in_rev-vdW-DF2": {"copies_by_their_bonds": {"I to 1 Si": 6, "I to 1 Mo and 2 Si": 1}, "it_rebuilds_the_face": "It moves atoms of the slab by up to about 1.0 Å."}, "search": "The learned potential PET-MAD began 18 scans and 40 guesses with the bonds half made, tried tops in 112 further arrangements of the spectators, and refined the lowest. Another search began from a low pose of Si3H8* that DFT had relaxed. DFT tried only the lowest few paths, and a lower one may exist. Moves between sites, of the spectators too, are taken to be faster than the step.", "known_errors": ["Against 15 barriers of small molecules on Ru, Rh, Ir and NiAl, derived from measurements (three are those of functionals that match molecular beams, one of them RPBE), the mean absolute error was 0.41 eV (46% of the mean size) in rev-vdW-DF2, 0.50 (55%) in r²SCAN+rVV10, 0.35 (39%) in optB88-vdW and 0.16 (18%) in RPBE. On average rev-vdW-DF2 put the 7 from the gas 0.56 eV (77%) too low, the 5 splittings on the surface 0.29 eV (31%) too low and the 3 recombinations 0.28 eV (22%) too high. In rev-vdW-DF2, 29 differences between them of over 0.2 eV (0.87 on average) were 58% off, and 86% had the right sign. So rev-vdW-DF2 missed our pass mark (0.2 eV and 25%, with differences under 50% off and 85% right in sign). RPBE met it. Trends between faces are barely tested. No measured case had a halogen, a precursor or a large ligand, or was on Mo or a silicide.", "That check is of clean faces. Among spectators only two values were checked, water's binding among O on Ru and CO's barrier to burning among O on Rh (with 0.44 of a layer, against the measured 0.5), and the mean absolute error was 0.18 eV (20% of the mean size) in rev-vdW-DF2, 0.33 (37%) in r²SCAN+rVV10, 0.18 (21%) in optB88-vdW and 0.27 (30%) in RPBE. These are too few for a pass.", "A lower arrangement may exist. A fragment that is no step's reactant has seldom had such a start.", "Of 161 random states and tops on covered faces, a search twice as long from another seed found one lower by over 0.1 eV for 29 (18%), by 1.12 eV at most, and only a higher one for 25. It found one for 1 of the 2 that had none.", "In 14 random cases with no spin in the narrower cells, VASP's r²SCAN+rVV10 gave the saddles' heights over their two ends within 0.008 eV of this program's on average (1.0% of their mean size), and 0.04 eV at worst."], "outcome": "The top is a saddle that was converged on DFT's forces, with a negative curvature along its mode. DFT relaxations from its two sides gave the structures before and after it. Those could stop at 0.05 eV/Å, so either may be a shelf and no true minimum.", "top_above_the_reactants_eV": {"covered": {"r²SCAN+rVV10": 1.13, "optB88-vdW": 1.24, "RPBE": 2.02}, "clean": {"rev-vdW-DF2": 0.3, "r²SCAN+rVV10": 0.32, "optB88-vdW": 0.39, "RPBE": 0.46}}, "top_above_the_free_molecule_eV": {"covered": {"r²SCAN+rVV10": 0.67, "optB88-vdW": 0.64, "RPBE": 2.48, "signs": "agree"}, "clean": {"rev-vdW-DF2": -0.24, "r²SCAN+rVV10": -0.21, "optB88-vdW": -0.25, "RPBE": 0.74}}, "top_above_the_products_eV": {"covered": {"r²SCAN+rVV10": 1.25, "optB88-vdW": 1.14, "RPBE": 1.03}, "clean": {"rev-vdW-DF2": 1.46, "r²SCAN+rVV10": 1.65, "optB88-vdW": 1.53, "RPBE": 1.6}}, "reaction_energy_eV": {"covered": {"rev-vdW-DF2": 0.0, "r²SCAN+rVV10": -0.13, "optB88-vdW": 0.1, "RPBE": 0.99, "range": "1.12 eV, 367% of their mean size (0.23 eV without RPBE)", "signs": "differ"}, "clean": {"r²SCAN+rVV10": -1.33, "optB88-vdW": -1.14, "RPBE": -1.14}}, "rise_of_the_top_from_the_clean_face_eV": {"r²SCAN+rVV10": 0.87, "optB88-vdW": 0.9, "RPBE": 1.74, "signs": "agree"}, "rates": {"about": "By transition-state theory, at kT/h over the highest in free energy of the top and the two sides, with no tunnelling, diffusion or count of equivalent paths. Where two fragments meet, a constant is per site, and is to be multiplied by both coverages. The adsorbate's atoms vibrate harmonically on a rigid slab, with imaginary modes and those under 50 cm⁻¹ raised to that, which understates the entropy of what is loosely bound. They leave out the layer's own vibrations and the entropy of its arrangements.", "°C": [200, 300, 400], "forward": {"rev-vdW-DF2_zero_point_change_to_the_top_eV": -0.06, "rev-vdW-DF2_prefactor_over_the_top_at_300_°C_per_s": "1.3e+12", "log10_rate_constant_per_s": {"rev-vdW-DF2": [0.4, 2.5, 3.9], "r²SCAN+rVV10": [0.8, 2.8, 4.2], "optB88-vdW": [-0.4, 1.8, 3.3], "RPBE": [-8.8, -5.1, -2.5], "range": [9.6, 7.9, 6.7], "range_without_RPBE": [1.2, 1.0, 0.9]}}, "backward": {"rev-vdW-DF2_zero_point_change_to_the_top_eV": -0.04, "rev-vdW-DF2_prefactor_over_the_top_at_300_°C_per_s": "2.3e+13", "log10_rate_constant_per_s": {"rev-vdW-DF2": [1.4, 3.5, 5.0], "r²SCAN+rVV10": [0.4, 2.7, 4.3], "optB88-vdW": [1.6, 3.7, 5.2], "RPBE": [2.7, 4.6, 6.0], "range": [2.3, 1.9, 1.7], "range_without_RPBE": [1.2, 1.0, 0.9]}}, "from_the_gas": {"about": "Of an ideal gas that is trapped at every collision, and then either leaves or takes this step, on 15 sites a nm². It assumes a free way to where the path begins, which may be a ready hole in the layer, so the real chance may be orders of magnitude lower.", "collisions_per_site_and_s_at_10_Pa": [8400.0, 7600.0, 7000.0], "log10_chance_per_collision_if_the_way_in_is_free": {"rev-vdW-DF2": [-12.6, -11.2, -10.1], "r²SCAN+rVV10": [-12.0, -10.6, -9.6], "optB88-vdW": [-11.7, -10.4, -9.5], "RPBE": [-31.2, -26.5, -23.2], "range": [19.5, 16.1, 13.7], "range_without_RPBE": [0.9, 0.8, 0.6]}}}, "in_rev-vdW-DF2": {"apart": {"Si3H8*": "it lies clear of the slab", "H*": "H to 1 Mo and 1 Si", "SiH3SiH2SiH2*": "Si to 1 Si"}, "along_the_path": {"before": {"eV_against_the_top_on_the_structures_mesh": -0.88, "parting_Si1–H2_Å": 1.5, "bonded": "no bond to the slab"}, "top": {"eV_against_the_top_on_the_structures_mesh": 0.0, "parting_Si1–H2_Å": 2.02, "bonded": "Si to 1 Si; H to 1 Si"}, "after": {"eV_against_the_top_on_the_structures_mesh": -0.7, "parting_Si1–H2_Å": 2.94, "bonded": "Si to 1 Si; H to 1 Mo and 1 Si"}}, "at_the_top": {"bonds_to_the_slab_Å": {"Si1–Si(s)": [2.56], "H2–Si(s)": [1.6]}, "own_bonds_Å": {"Si1–H3": 1.49, "Si1–H4": 1.49, "Si1–Si5": 2.35, "Si5–H6": 1.5, "Si5–H7": 1.5, "Si5–Si8": 2.35, "Si8–H9": 1.49, "Si8–H10": 1.49, "Si8–H11": 1.49}, "bader_charge_e": -0.37, "bader_charges_e": {"Si1": 1.38, "Si5": 1.31, "Si8": 1.96}, "work_function_eV": {"the_layer_alone": 5.22, "with_it": 4.89}, "wavenumbers_cm-1": "713i 47 55 88 88 95 107 155 217 363 373 406 440 477 499 585 619 676 689 703 843 867 880 911 913 1627 2109 2129 2135 2141 2153 2154 2158", "to_the_nearest_spectators_Å": ["H3–I(l) 3.05", "H4–I(l) 3.06", "H6–I(l) 3.28"]}}, "notes": ["The two faces' tops are bound in unlike ways, so their difference includes a change of path.", "In RPBE the reactant lies above the free molecule at this structure, so barriers and rates from that state mean little there."], "notes_on_the_results": {"doubts": ["Si3H8*, with the layer, moves an atom of the slab by about 1.0 Å, so it doesn't simply lie on the face as that was cut.", "H*, with the layer, moves an atom of the slab by about 0.96 Å, so it doesn't simply lie on the face as that was cut.", "SiH3SiH2SiH2*, with the layer, moves an atom of the slab by about 0.93 Å, so it doesn't simply lie on the face as that was cut.", "The top, with the layer, moves an atom of the slab by about 0.88 Å, so it doesn't simply lie on the face as that was cut."]}, "run_times": ["a search for a fragment's layers with the learned potential PET-MAD (102 atoms): 2,400 s on 16 vCPUs (AMD EPYC).", "anneals by molecular dynamics, and relaxations with a learned potential, and not DFT (91 atoms): 99 s on one shared H100.", "relaxations with a learned potential, and not DFT (91 atoms): 2 s on one shared H100.", "rev-vdW-DF2 relaxation of a slab in our DFT code, 5 runs (91 atoms): 82 to 114 s each on 16 vCPUs (AMD EPYC, Intel Xeon).", "rev-vdW-DF2 single point on a slab in our DFT code, with a search for lower electronic states, 4 runs (91 to 102 atoms): 71 to 595 s each on 16 vCPUs (AMD EPYC, Intel Xeon).", "a search for a fragment's poses with the learned potential PET-MAD (95 atoms): 628 s on 16 vCPUs (AMD EPYC).", "a search for a step's saddles with the learned potential PET-MAD, 3 runs (95 to 102 atoms): 1,623 to 2,984 s each on 16 vCPUs (AMD EPYC, Intel Xeon).", "a search for a fragment's poses among spectators with the learned potential PET-MAD (102 atoms): 953 s on 16 vCPUs (Intel Xeon).", "rev-vdW-DF2 search for a saddle and its ends in our DFT code, with the learned potential PET-MAD choosing the steps, 2 runs (102 atoms): 2,092 to 9,996 s each on 16 vCPUs (Intel Xeon).", "r²SCAN+rVV10 single point on a slab in our DFT code, with a search for lower electronic states, 2 runs (91 to 102 atoms): 211 to 212 s each on 16 vCPUs (AMD EPYC, Intel Xeon).", "optB88-vdW single point on a slab in our DFT code, with a search for lower electronic states, 2 runs (91 to 102 atoms): 69 to 146 s each on 16 vCPUs (AMD EPYC, Intel Xeon).", "RPBE single point on a slab in our DFT code, with a search for lower electronic states, 2 runs (91 to 102 atoms): 35 to 129 s each on 16 vCPUs (AMD EPYC, Intel Xeon).", "rev-vdW-DF2 force constants of an adsorbate by finite differences in our DFT code, 2 runs (102 atoms): 499 to 549 s each on 16 vCPUs (AMD EPYC, Intel Xeon)."]}